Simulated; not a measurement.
{"formula": "RbPuBr6", "space_group": "C2/m", "property": "magnetic ground state among collinear orders", "method": {"name": "r²SCAN+rVV10", "program": "dft", "known_error": "On compounds of Ce, Yb and the actinides in our tests, it told rightly whether a magnet has a net moment or is an antiferromagnet in 29 of 41, and gave moments to 30 of 43 that have no magnetic order."}, "notes": ["The moments are spins alone, and a site's is that within a sphere whose radius is about 0.4 of its atom's shortest bond.", "A label such as Br1 counts that element's sites, in the structure's order.", "The values with spin–orbit coupling rest on a further run, with no atom moved and the spins started along c. All the others leave it out. A small change in an actinide's spin doesn't show that the coupling matters little.", "A partly filled 5f shell has several states in r²SCAN, and a calculation can end in one that is up to 0.1 eV per atom above the lowest, with another gap and another ranking of the magnetic orders.", "The moments on plutonium are the spins alone, without the orbital moment, which opposes the spin and is usually as large or larger. The real moments on plutonium, and their order, may be quite different, or they may vanish.", "r²SCAN puts the filled 5f levels of plutonium too high and the empty ones too low, so the real gap may be much wider than r²SCAN's, as it was by 1.5 to 2 eV in our tests of three dioxides.", "The ground state's two gaps alone don't show whether spin–orbit coupling has inverted the bands."], "caution": "Some of these results are doubtful; see the notes after them.", "values": {"magnetic_order": "antiferromagnetic", "kind_of_order_is_decided_in_this_method": true, "net_moment_μB_per_formula_unit": 0.0, "site_moments_μB": {"Pu": [3.66, -3.66], "Br1": [0.12, -0.12], "Br2": [0.1, -0.1]}, "with_spin_orbit": {"sizes_of_spin_moments_μB": {"Pu": 3.24}}, "without_it_on_the_same_k_points": {"sizes_of_spin_moments_μB": {"Pu": 3.66}}, "list_of_orders": [{"order": "the ground state's order (spins opposed in 1/3 of the Pu–Pu pairs at 6.67 Å)", "energy_meV_per_magnetic_atom": -3.2}, {"order": "spins opposed in 2/3 of the Pu–Pu pairs at 6.67 Å", "energy_meV_per_magnetic_atom": -3.0}, {"order": "parallel spins", "energy_meV_per_magnetic_atom": 0}, {"order": "spins opposed in all of the Pu–Pu pairs at 6.67 Å", "energy_meV_per_magnetic_atom": 0.5}]}, "structure": {"cell": {"a": 8.59, "b": 10.228, "c": 6.657, "beta": 105.15}, "sites": [["Rb", "2a", 0, 0, 0], ["Pu", "2d", 0, 0.5, 0.5], ["Br", "4i", 0.2103, 0, 0.5801], ["Br", "8j", 0.1077, 0.3168, 0.7903]], "relaxed_in": "r²SCAN+rVV10", "starting_structure": "a calculated one from the Alexandria database"}, "ground_state": {"method": "r²SCAN+rVV10", "program": "dft", "energy_above_hull_meV_per_atom": 80}, "notes_on_the_results": {"notes": ["By their coarse meshes of k-points, the list's energies can be several meV off.", "The crystal's structure is within 0.1 Å of space group R-3m.", "Spins are opposed in all of the Pu–Pu pairs at 6.66 Å and in none at 6.68 Å. The spins form alternating (001) layers, 6.4 Å apart. With its spins parallel, the net moment is 3.00 μB per formula unit, which counts the spin outside the spheres too.", "This is the lowest state found from eight collinear starts. The list's distances and energies, per Pu, are from rougher runs with fewer k-points, on the structure relaxed from parallel spins. With the two compared states relaxed and with the full k-points, this state lies 3.1 meV per Pu below parallel spins."]}}